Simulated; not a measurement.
{"formula": "Ni2V8O15", "space_group": "C2/c", "property": "orbital make-up of the electronic states", "method": {"name": "r²SCAN+U (U = 2.4 eV on Ni and 1 eV on V), with Löwdin's projections of the states", "program": "our DFT code", "known_error": "In our tests on eleven compounds of Cr to Ni, VASP's U, which acts on other orbitals than our DFT code's, gave the d states 1 to 9 points more of the valence edge, in one made the lowest empty state another band's, and moved the d states' centre up by up to 0.4 eV and the anion's p down by up to 0.6 in the five where those were compared, while another choice of orbitals often changes a share by 10 to 60% of itself."}, "notes": ["Our DFT code projects the states on free atoms' orbitals, made orthogonal by Löwdin's method, and our own script averages over energy, so counts and shares are approximate.", "A shell's centre is the mean energy of the middle 80% of its filled states, over all its element's atoms, and its marks are the means around their 10% and 90% points. Its count includes its share of the bonds, so a formally empty shell has one too.", "What a shell has below the lowest energy that is counted, as in the 2s bands of N, O and F, is left out, so its count can be short.", "Energies are from the Fermi level, and states are counted down to −12 eV. A shell may have gaps between its marks, so its centre is a mean and needn't be a level. Weight in a distant band can pull a mark far out, and the centre too.", "The U lowers the filled states of the shell that it acts on and raises the empty ones, so these figures depend on its size.", "Densities of states are of both spins, and are converged to about 5%, except beside narrow peaks and in dips. Those at the Fermi level are averaged over about 0.1 eV, so beside a steep edge they take in its tail.", "The rest of the states lies in shells that aren't named, such as most elements' outer s, or in no orbital, as between the atoms. Most metals' empty p shells aren't projected on, so their neighbours' counts and shares take in part of that weight.", "The remaining notes are on the crystal's structure and ground state.", "r²SCAN+U can choose the wrong magnetic order, or give one to a crystal that really has none."], "caution": "The crystal's structure or ground state is in some doubt; see the notes after the results.", "structure": {"cell": {"a": 9.661, "b": 5.001, "c": 20.657, "beta": 94.2}, "sites": [["Ni", "8f", 0.1601, 0.2416, 0.1302], ["V", "8f", 0.0379, 0.2632, 0.9715], ["V", "8f", 0.0606, 0.2579, 0.8301], ["V", "8f", 0.14, 0.2549, 0.2702], ["V", "8f", 0.243, 0.2544, 0.5714], ["O", "4e", 0, 0.9417, 0.25], ["O", "8f", 0.0288, 0.4073, 0.1898], ["O", "8f", 0.07, 0.1145, 0.6094], ["O", "8f", 0.1029, 0.4364, 0.0476], ["O", "8f", 0.1289, 0.0925, 0.4886], ["O", "8f", 0.1619, 0.4105, 0.9119], ["O", "8f", 0.1909, 0.0619, 0.3497], ["O", "8f", 0.2307, 0.4031, 0.7859]], "relaxed_in": "r²SCAN+U (U = 2.4 eV on Ni and 1 eV on V)", "starting_structure": "a calculated one from the Materials Project"}, "values": {"filled_shells": {"Ni 3d": {"electrons_per_atom": 8.2, "centre_eV": -4.02, "lower_mark_eV": -6.8, "upper_mark_eV": -2.4}, "V 3d": {"electrons_per_atom": 3.1, "centre_eV": -3.11, "lower_mark_eV": -6.6, "upper_mark_eV": -0.4}, "O 2p": {"electrons_per_atom": 5.0, "centre_eV": -4.86, "lower_mark_eV": -6.9, "upper_mark_eV": -2.7}}, "states_at_the_fermi_level_per_eV_per_atom": 0.14, "mean_states_per_eV_per_atom_in_ranges_from_the_fermi_level": {"−1.5 to 0 eV": 0.37, "−0.3 to 0 eV": 0.25, "0 to 0.3 eV": 0.16, "0 to 1.5 eV": 0.26}, "shares_at_the_fermi_level_percent": {"V 3d": 76, "O 2p": 20, "Ni 3d": 1, "the rest": 2}, "states_at_the_fermi_level_per_eV_per_atom_of_its_element": {"Ni 3d": 0.024, "V 3d": 0.32, "O 2p": 0.046}}, "ground_state": {"method": "r²SCAN+U", "program": "our DFT code", "energy_above_hull_meV_per_atom": 19, "magnetic_order": "ferrimagnetic"}, "notes_on_the_results": {"notes": ["Within 1.5 eV of the Fermi level the density of states, per eV and atom and averaged over about 0.1 eV, is highest (0.56) at −0.65 eV. It stays above half of that from −1.23 to −0.12 eV. Within 1.5 eV of the Fermi level it is lowest (0.037) at the lower end of that range.", "The remaining notes are on the crystal's structure and ground state.", "The lowest calculated mixture of competing phases rests on the fitted energy of Ni, with which that metal's compounds are usually off by 0.1 eV for each of its atoms, and seldom by over 0.3. Alloys and other metal-rich compounds of Ni are left out in r²SCAN+U, and one of them might lower the mixture.", "The electrons with a U may settle in several states, and this is the lowest that a search found in this cell.", "The crystal comes out as a metal with its U, which suits insulators: a U favours moments, and an order of charges or orbitals that would open a gap can be missed."]}, "run_times": {"this_property": ["Our DFT code, r²SCAN+U single point with density of states (50 atoms, 192 k-points, 900-point k-mesh for the density of states, spin-polarised): 20 min on 16 vCPUs (AMD EPYC)."]}}